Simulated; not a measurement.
{"formula": "In2Te2Se", "space_group": "Cc", "property": "point defect", "of": {"defect": "Co on In's site", "site": ["In", "4a", 0.046, 0.2575, 0.5094]}, "method": {"name": "r²SCAN+rVV10 supercell at one k-point, searched from several starting structures in PBEsol, corrected for its size, and set against HSE06's band edges", "program": "VASP 6.6.1, with our DFT code for the band edges and the permittivity, and pydefect 0.10.1 for the correction", "known_error": "Twenty-nine levels of Ti to Cu, nearly all in tetrahedral semiconductors, were 0.2 eV from measured ones on average, but both in gaps of over 3.5 eV were 0.8 too high; formation energies were 0.5 eV off for Schottky and Frenkel pairs, nearly all in halides, and a like calculation of neutral oxygen vacancies was 0.8 eV off."}, "notes": ["Charges from +2 to −4 were calculated, in a supercell of 50 atoms whose images lie 12.2 Å apart. There, at one mean-value k-point, away from Γ, VASP relaxed 41 defect structures with PBEsol, and then, with r²SCAN+rVV10, the best at each charge that the defect held. A relaxation stops, often at its first step in the second functional, once it is predicted to gain under 4 meV more in the first or 8 meV in the second, and that gain is counted. One that runs out of steps may have up to 50 meV left. The size correction (after Kumagai and Oba) uses a static permittivity of 10.8 to 15.1 by axis. Of two sites it is on the one that is lowest at a charge of 0, by 0.16 eV in PBEsol. Its other charges were started only there, and on another site its levels may differ.", "Where Co has a partly filled d or f shell, its levels are less sure, since r²SCAN misplaces such a shell.", "The remaining notes are on the crystal's structure and ground state.", "The gap in r²SCAN+rVV10 is typically 20 to 30% too narrow, by our tests.", "With spin–orbit coupling a gap in r²SCAN+rVV10 is usually too narrow, so it needn't be nearer the real one than the gap without."], "caution": "Some of these results are doubtful; see the notes after them.", "structure": {"cell": {"a": 7.445, "b": 12.829, "c": 7.536, "beta": 109.44}, "sites": [["In", "4a", 0, 0.0895, 0], ["In", "4a", 0.046, 0.2575, 0.5094], ["Te", "4a", 0.1494, 0.2773, 0.9034], ["Te", "4a", 0.1939, 0.076, 0.3937], ["Se", "4a", 0.1397, 0.4185, 0.3629]], "relaxed_in": "r²SCAN+rVV10", "starting_structure": "a calculated one, made by putting other elements into a structure from the Materials Project or the Crystallography Open Database and relaxing it with the learned potential PET-OMat"}, "values": {"host_band_gap_eV": 1.69, "stable_charges": [0, -1], "transition_levels": [{"charges": "0/-1", "above_valence_band_eV": 0.35, "below_conduction_band_eV": 1.33}], "formation_energy_with_fermi_level_at_valence_band_top_eV": {"+2": 1.47, "+1": 1.46, "0": 1.22, "-1": 1.58, "-2": 3.37}, "formation_energy_with_fermi_level_in_mid_gap_eV": 0.73, "growth_for_these_energies": {"favours_the_defect": "most", "chemical_potentials_from_elements_at_0_K_eV": {"Co": -0.03, "In": -0.64}, "in_equilibrium_with": ["the phases into which the crystal would decompose, in its place", "solid In₂Te₃ from our own calculations", "solid CoTe₂ from the Materials Project", "solid In₇Te₁₀ from the Materials Project"]}, "unpaired_electrons": {"0": 4, "-1": 3}, "capture_of_a_carrier": {"charge_before": 0, "captures": "electron", "zero_phonon_line_eV": 1.33, "relaxation_energy_eV": 0.17, "mean_phonon_energy_meV": 19, "huang_rhys_factor": 9.0, "classical_barrier_to_nonradiative_capture_eV": 1.97, "emission_peak_if_radiative_eV": 1.16, "emission_width_at_300_K_eV": 0.23}}, "ground_state": {"method": "r²SCAN+rVV10", "program": "our DFT code", "energy_above_hull_meV_per_atom": 11, "magnetic_order": "none"}, "notes_on_the_results": {"notes": ["Aligned by the mean electrostatic potential, HSE06's valence-band top lies 0.24 eV below r²SCAN+rVV10's, and its conduction-band bottom 0.16 eV above r²SCAN+rVV10's, whose gap is 1.28 eV with the supercell's settings. These values leave out spin–orbit coupling, which narrows the ground state's gap by 0.17 eV. Unless it is said below, a deep level stays put while those edges move, so its depth changes by that edge's shift.", "No positive state was found to be stable in the gap (though the crossing (+1/0) lies only 0.24 eV inside the valence band).", "At a charge of 0, with four unpaired electrons and 72% of the atoms' spin on one Co, it has 1 Se at 2.27 Å and 3 Te at 2.54 to 2.60 Å, where In had 1 Se at 2.55 Å and 3 Te at 2.83 Å. At a charge of −1, with three unpaired electrons and 87% of the atoms' spin on one Co, it has 1 Se at 2.32 Å and 3 Te at 2.61 Å, where In had 1 Se at 2.55 Å and 3 Te at 2.83 Å.", "These energies put the crystal 11 meV per atom above its competing phases of other formulas, which is within the functional's error, so it is taken as level with them, which narrows the chemical potentials' range or fixes them.", "At a charge of 0 the defect can capture an electron from the conduction-band bottom, which frees 1.33 eV. The atoms then move, by 3.1 amu^½ Å in mass-weighted distance, and give 0.17 eV to phonons, so the emission peaks at 1.16 eV. Of that relaxation, 0.06 eV is the correction for the cell's size, mostly for the ions' polarisation beyond it. The motion and its forces are only those within the cell. By the forces that set off that motion, the phonons' mean energy is 19 meV, and so the Huang–Rhys factor is 9.0. That makes the band 0.13 eV wide at half its height in the cold, and 0.23 eV at 300 K. The two states' parabolas cross 2.0 eV up, which is the classical barrier to capture without light. Any error in HSE06's gap passes into these energies. Stiff modes rule the phonons' mean energy, so the Huang–Rhys factor is a lower bound. This isn't the light of a transition within Co's own d or f shells, which wasn't calculated. In our tests in GaN, this method's emission peaks were 0.15 to 0.9 eV too low.", "With the Fermi level at the valence-band top, the formation energy is 6.10 eV at a charge of −3 and 8.41 eV at −4. By these runs those charges are never stable, and in a larger cell the defect may not keep them.", "With the Fermi level less than 0.11 eV below the conduction-band bottom its energy is below zero, so it would form until it had pushed the Fermi level back.", "At a charge of +1, where it isn't stable, the last carriers may be the band's own, which only so small a cell holds near the defect. An electron that might trap itself beside it wasn't sought. Only the nearest neighbours are listed, so longer bonds may be left out."]}, "run_times": {"this_property": ["Our DFT code, r²SCAN single point, 2 runs (10 atoms): 18 s (3×3×3 k-mesh) and 29 s (5×5×5 k-mesh) on 4 vCPUs.", "Our DFT code, r²SCAN single point with band energies, 3 runs (10 atoms): from 8 s (3×3×3 k-mesh, bands at 5 k-points) to 52 s (3×3×3 k-mesh, bands at 76 k-points) on 4 vCPUs, summing to 79 s.", "Our DFT code, HSE06 single point with band energies (10 atoms, 60 k-points, bands at 3 k-points): 2.7 min on 32 vCPUs (Intel Xeon).", "Our DFT code, r²SCAN DFPT Γ-point phonons, permittivity and Born charges with their ground state (10 atoms, 84 k-points, 135-point k-mesh for the density and further k-points of its own for the field's response): 7.0 min on 4 vCPUs (AMD EPYC).", "pydefect, finite-size charge corrections, 46 runs: 2 to 3 s each on 4 vCPUs, summing to 1.8 min.", "Its runs, timed or not, include those on the perfect crystal, and any on an element, but not those behind its hull of competing phases."]}}